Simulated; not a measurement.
{"formula": "Li3NbO4", "space_group": "P2/c", "property": "point defect", "of": {"defect": "F on O's site", "site": ["O", "4g", 0.257, 0.136, 0.0172]}, "method": {"name": "HSE06 supercell at one k-point, with the atoms held where r²SCAN left them after a search in PBEsol, and corrected for its size", "program": "VASP 6.6.1, with our DFT code for the band gap and the permittivities, and pydefect 0.10.1 for the correction"}, "notes": ["Charges from +1 to −1 were calculated, in a supercell of 96 atoms whose images lie 9.8 Å apart. There, at one mean-value k-point, away from Γ, VASP relaxed twelve defect structures with PBEsol, and then, with r²SCAN, the best at each charge that the defect held. A relaxation stops, often at its first step in the second functional, once it is predicted to gain under 4 meV more in the first or 8 meV in the second, and that gain is counted. One that runs out of steps may have up to 50 meV left. The size correction (after Kumagai and Oba) uses a static permittivity of 15 to 29 by axis. Of two sites it is on the one that is lowest at a charge of +1, by 0.11 eV in PBEsol. Its other charges were started only there, and on another site its levels may differ.", "Only the nearest neighbours are listed, so longer bonds may be left out.", "In such a compound of Nb, HSE06's gap may be too wide as well as too narrow, and the levels' depths err with it.", "The remaining notes are on the crystal's structure and ground state.", "In a wide-gap oxide of Ti, V, Nb, Ta, Mo or W, the gap in r²SCAN is typically 0 to 15% below the measured edge of absorption, by our tests."], "values": {"host_band_gap_eV": 5.48, "stable_charges": [1, -1], "further_charges_may_be_stable": true, "transition_levels": [{"charges": "+1/-1", "above_valence_band_eV": 4.18, "below_conduction_band_eV": 1.3}]}, "structure": {"cell": {"a": 5.11, "b": 6.009, "c": 5.109, "beta": 108.78}, "sites": [["Li", "2e", 0, 0.0884, 0.25], ["Li", "2e", 0, 0.6283, 0.25], ["Li", "2f", 0.5, 0.8713, 0.25], ["Nb", "2f", 0.5, 0.3416, 0.25], ["O", "4g", 0.257, 0.136, 0.0172], ["O", "4g", 0.2749, 0.3901, 0.4976]], "relaxed_in": "r²SCAN", "starting_structure": "a calculated one from the Open Quantum Materials Database"}, "ground_state": {"method": "r²SCAN", "program": "our DFT code", "energy_above_hull_meV_per_atom": 6, "magnetic_order": "none"}, "notes_on_the_results": {"notes": ["VASP then ran HSE06 on four of the defect's structures and on the perfect cell, with the atoms held. Those are the states that were stable in r²SCAN or might become so, and the hybrid hasn't tested any other charge. The valence-band top is the perfect cell's highest level, moved by r²SCAN's step from its k-point to the true top, and the gap of 5.5 eV is HSE06's by our DFT code.", "As the Fermi level rises through the gap, the defect's charge goes from +1 to −1. (+1/−1) lies 4.18 eV above the valence-band top and 1.30 eV below the conduction-band bottom. It takes more than one electron at once, but there the charge 0 lies 0.02 eV higher, so near that a negative U isn't shown.", "Counting from the valence-band top, the study from r²SCAN's energies, in the same gap, has (+1/0) at 4.07 eV; (0/−1) unsettled at 4.40 eV. That study's energy at a charge of 0 isn't plain r²SCAN's, whose self-interaction tends to spread a carrier. The trapped electron's energy is taken from its orbital, as calculated in the same structure without that carrier.", "At a charge of +1, it has 5 Li at 2.08 to 2.17 Å and 1 Nb at 2.19 Å, where O had 1 Nb at 1.88 Å and 5 Li at 2.06 to 2.13 Å. At a charge of −1, it has 5 Li at 2.08 to 2.13 Å and 1 Nb at 2.28 Å, where O had 1 Nb at 1.88 Å and 5 Li at 2.06 to 2.13 Å.", "With self-interaction taken out, the study in r²SCAN traps an electron 1.41 eV from the conduction-band bottom, at a charge of 0. Methods can differ by half an eV or more on such a carrier, even on one structure.", "The remaining notes are on the crystal's structure and ground state.", "The crystal lies 6 meV per atom above another structure of this formula, a measured one (COD 2009724) in space group I-43m."], "on_the_method": {"known_error": "Twenty donors' levels were 0.13 eV from measured ones on average, but the eight deeper than 0.1 eV were 0.3 off and the worst 1.2."}}, "run_times": {"this_property": ["Our DFT code, r²SCAN single point (16 atoms, 60 k-points): 5 s on 4 vCPUs (Intel Xeon).", "Our DFT code, HSE06 single point with band energies (16 atoms, 45 k-points, bands at 6 k-points): 29 s on 16 vCPUs (AMD EPYC).", "Our DFT code, r²SCAN single point with band energies (16 atoms, 144 k-points, bands at 4 k-points): 9 s on 4 vCPUs (Intel Xeon).", "Our DFT code, r²SCAN DFPT Γ-point phonons, permittivity and Born charges with their ground state (16 atoms, 60 k-points, further k-points of its own for the field's response): 24 s on 16 vCPUs (AMD EPYC).", "pydefect, finite-size charge corrections, 16 runs: 2 to 5 s each on 4 vCPUs, summing to 44 s.", "Its runs, timed or not, include those on the perfect crystal, and the semilocal search for the defect's structures."]}}